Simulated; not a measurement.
{"material": "amorphous SiO₂/largely crystalline HfO₂ with an oxide layer of 75% Na and 25% Tb", "family": "dipole layers between amorphous silica and largely crystalline hafnia", "design": {"dopant": "Na", "codopant": "Tb", "share": 25}, "added_cations_1e14_per_cm2": {"Na": 5.44, "Tb": 1.81}, "method": "Learned potentials made this structure. NEP89 quenched the two films, and PET-MAD relaxed them, and then, with every mass set to 25 u, melted the middle of the stack at 5000 K, held it at 3200 K for 4.5 ps, cooled it to 1400 K in 9 ps and then to 100 K, and relaxed it. r²SCAN in our DFT code at 500 eV (PAW, Γ point, dipole correction) then relaxed it for up to 12 steps, towards 0.12 eV/Å. Atoms tagged 0 stayed where the potentials put them, and those tagged 2 moved as one body. The undoped stacks' and crystalline oxides' values were calculated beforehand in our DFT code, with the same PAW files. A threshold shift is the vacuum step of a blank, which is the same stack with a layer of HfO₂, less this stack's. The learned potential is poor for open 4f shells, so it melted Y in place of Tb, and only the DFT relaxation tells the two apart. There Tb is trivalent, with its 4f electrons held in the core, so their levels are left out of the gap.", "check_against_measurements": "This method missed its check: for six elements, differences between mean shifts were 0.32 V off, where 0.25 was allowed and predicting no change gives 0.44. That supports a large change's direction, and not its size. The other quantities are unchecked. No measured shift was compared for Na. No measured shift was compared for Tb.", "limits": "There is no silicon channel, gate metal or fixed charge, and the layer was put at the interface by hand. The potentials have no explicit long-range electrostatics. PET-MAD's energies favour large dipoles more than r²SCAN's do, so it probably exaggerates differences between layers. The slab's free faces can set its gap. The melt's height is fixed by an assumed volume for each oxide, which the added thickness mostly repeats.", "note": "This is one small glass. Its step scatters from glass to glass by 0.6 to 1.2 V, depending on the layer, so only the mean of many is a prediction. A state's shares are as our DFT code divides it among the atoms, and another division would give other shares.", "caution": "Some of these results are doubtful; see the notes after them.", "zero_of_the_shifts": "The blank only adds HfO₂ to HfO₂, which should shift nothing, yet its vacuum step lies 0.26 ± 0.05 V from that of the stack with no layer, for an unknown cause. So the zero of these shifts is unsure by about that much, and those from the blank were mostly more negative than the measured ones.", "threshold_shift_of_all_cells_V": {"mean": -1.317, "standard_error": 0.083, "cells": 126, "mean_from_the_stack_with_no_layer": -1.059}, "r2SCAN": {"vacuum_step_hafnia_less_silica_eV": 2.747, "slab_gap_eV": 1.654, "highest_filled_state_shares": {"Si": 0.0, "O": 0.95, "Hf": 0.05, "Na": 0.0, "Tb": 0.0}, "lowest_empty_state_shares": {"Si": 0.28, "O": 0.7, "Hf": 0.0, "Na": 0.02, "Tb": 0.0}, "threshold_shift_V": -4.152, "largest_force_left_eV_per_angstrom": 0.103, "dopants": {"Na": {"effective_coordination_number": 4.11, "oxygen_bond_angstrom": 2.319, "share_of_its_oxygens_on_Si": 0.61, "share_of_its_oxygens_on_Hf": 0.48}, "Tb": {"effective_coordination_number": 4.37, "oxygen_bond_angstrom": 2.198, "share_of_its_oxygens_on_Si": 0.2, "share_of_its_oxygens_on_Hf": 0.8}}, "Si_O_Si_bridges": 45, "oxygens_on_one_Si": 6, "O_O_bonds": 0}, "structure_from_the_learned_potentials": {"cell_angstrom": [10.5, 10.5, 28.0], "elements": "Si O Si O O Si Si O Si O O O O Si O Si O O O O Si O Si O O Si Si Si O O O O Si O O Si O O O Si O O O Si O Si O O O O O O O Si Si O O O O O O O Si Si Si O Si O O Si O O O Hf O O O Hf Hf O Hf O O O O O O O O O O Hf O O O Hf O O O Hf O O O O O Hf O O O Hf O Hf O Hf Hf O Hf O O O O O Hf Hf O Hf Hf O O O Hf O Hf Hf O O Hf O O O Hf O Hf Hf Na O O Na O Na Tb Tb O O Na Na O Na", "tags": "00001100011011111111101000011110101011010100110101001100111000000000110012211121221212212221111111212211222122122122121112221111221221122122211111111111111111", "positions_angstrom": [[4.75, 7.036, 8.435], [2.42, 5.132, 5.689], [0.911, 1.338, 5.954], [9.968, 1.146, 5.185], [8.29, 0.646, 11.795], [7.228, 5.577, 9.081], [4.015, 5.354, 6.067], [6.361, 6.863, 8.645], [9.177, 10.267, 5.618], [10.148, 7.581, 9.536], [5.563, 0.866, 11.672], [8.077, 5.046, 7.788], [1.988, 3.653, 12.712], [4.195, 0.723, 10.802], [6.154, 4.578, 9.842], [1.22, 9.162, 12.703], [2.612, 4.249, 10.195], [9.924, 6.582, 12.106], [4.492, 1.046, 9.209], [1.966, 8.864, 9.32], [1.525, 4.847, 9.15], [4.184, 5.686, 7.676], [2.989, 8.414, 10.503], [8.884, 2.545, 7.9], [4.571, 6.675, 5.278], [6.017, 2.934, 6.042], [1.333, 4.062, 6.282], [7.002, 1.386, 11.165], [2.095, 8.005, 11.807], [6.695, 5.354, 12.483], [3.829, 9.696, 10.937], [9.097, 10.41, 7.258], [0.528, 2.92, 13.115], [2.568, 8.235, 5.298], [3.094, 1.826, 11.172], [8.727, 3.839, 6.926], [10.48, 9.727, 11.731], [7.037, 1.198, 9.54], [7.56, 3.459, 5.837], [9.794, 6.366, 10.568], [10.188, 4.301, 6.289], [7.083, 2.945, 11.577], [1.618, 2.688, 5.448], [0.97, 7.788, 8.65], [1.78, 6.358, 8.654], [9.871, 0.632, 11.281], [4.386, 8.223, 7.374], [0.071, 2.018, 11.759], [6.209, 0.022, 7.294], [9.807, 0.753, 9.673], [0.701, 8.116, 7.116], [10.209, 9.089, 5.097], [0.108, 4.971, 9.938], [3.047, 3.402, 11.542], [6.171, 10.5, 5.664], [0.667, 1.459, 7.554], [8.279, 5.906, 10.227], [4.56, 3.874, 11.822], [4.036, 7.313, 9.879], [5.818, 1.536, 5.202], [7.659, 10.104, 5.088], [1.819, 3.884, 7.804], [4.148, 8.184, 5.752], [5.887, 1.155, 8.403], [1.2, 8.951, 5.812], [4.926, 4.071, 5.649], [9.696, 1.158, 8.144], [5.078, 9.391, 5.162], [0.617, 8.602, 14.092], [6.105, 4.293, 11.512], [1.77, 10.483, 5.824], [5.759, 2.565, 7.612], [4.027, 9.544, 17.245], [4.414, 2.447, 22.488], [0.414, 9.451, 20.9], [6.847, 4.106, 19.144], [4.373, 0.735, 19.053], [5.456, 9.447, 18.748], [7.08, 7.697, 21.385], [1.342, 9.681, 17.059], [4.416, 5.946, 22.487], [3.271, 0.698, 22.91], [9.124, 2.538, 17.359], [5.713, 7.696, 22.857], [1.47, 5.712, 17.154], [0.416, 5.949, 20.899], [5.664, 9.45, 20.901], [9.602, 0.723, 18.982], [0.461, 4.197, 22.854], [8.19, 2.447, 21.096], [8.192, 5.948, 21.094], [2.901, 4.154, 17.668], [6.813, 7.728, 19.179], [8.061, 7.446, 15.162], [4.272, 7.688, 19.021], [5.359, 5.954, 18.763], [9.445, 0.263, 15.772], [1.613, 0.68, 19.258], [8.52, 4.198, 22.907], [0.308, 5.846, 18.75], [5.661, 2.448, 20.901], [3.272, 7.698, 22.909], [1.524, 2.503, 17.349], [1.288, 7.716, 19.149], [0.411, 2.446, 20.897], [9.665, 2.446, 22.484], [3.269, 4.198, 22.912], [4.075, 2.503, 17.211], [5.711, 4.196, 22.857], [9.668, 9.446, 22.488], [6.898, 0.623, 19.261], [9.665, 5.946, 22.485], [0.464, 0.698, 22.857], [8.144, 4.397, 17.52], [1.829, 4.198, 21.384], [2.942, 9.448, 21.097], [2.892, 0.802, 17.592], [5.664, 5.947, 20.9], [6.736, 9.519, 17.066], [9.152, 8.956, 17.908], [1.625, 4.228, 19.289], [8.522, 0.699, 22.912], [4.416, 9.448, 22.486], [7.079, 0.698, 21.386], [6.665, 5.941, 17.252], [0.276, 9.569, 18.791], [7.78, 7.673, 17.13], [4.323, 4.166, 19.099], [2.939, 2.448, 21.099], [2.943, 5.946, 21.098], [5.555, 2.381, 18.702], [5.712, 0.699, 22.859], [1.828, 0.697, 21.382], [1.033, 0.111, 15.117], [6.685, 1.941, 17.061], [8.191, 9.448, 21.104], [1.83, 7.697, 21.383], [0.56, 1.951, 14.345], [8.522, 7.695, 22.911], [0.463, 7.699, 22.856], [7.078, 4.197, 21.383], [9.61, 4.241, 19.056], [8.209, 0.586, 17.469], [0.115, 2.489, 18.765], [5.169, 0.678, 15.728], [2.798, 0.736, 15.578], [2.03, 10.428, 13.176], [4.128, 3.563, 8.692], [8.138, 4.392, 15.526], [1.137, 6.135, 13.516], [2.829, 7.691, 17.427], [8.33, 5.7, 13.944], [9.196, 6.227, 17.622], [9.979, 4.112, 13.26], [9.036, 2.451, 15.146], [8.827, 9.225, 14.235], [3.989, 5.827, 17.171], [9.155, 3.724, 11.15]]}, "structure_after_r2SCAN": {"cell_angstrom": [10.5, 10.5, 28.0], "elements": "Si O Si O O Si Si O Si O O O O Si O Si O O O O Si O Si O O Si Si Si O O O O Si O O Si O O O Si O O O Si O Si O O O O O O O Si Si O O O O O O O Si Si Si O Si O O Si O O O Hf O O O Hf Hf O Hf O O O O O O O O O O Hf O O O Hf O O O Hf O O O O O Hf O O O Hf O Hf O Hf Hf O Hf O O O O O Hf Hf O Hf Hf O O O Hf O Hf Hf O O Hf O O O Hf O Hf Hf Na O O Na O Na Tb Tb O O Na Na O Na", "tags": "00001100011011111111101000011110101011010100110101001100111000000000110012211121221212212221111111212211222122122122121112221111221221122122211111111111111111", "positions_angstrom": [[4.75, 7.036, 8.435], [2.42, 5.132, 5.689], [0.911, 1.338, 5.954], [9.968, 1.146, 5.185], [8.324, 0.58, 11.747], [7.25, 5.593, 9.094], [4.015, 5.354, 6.067], [6.361, 6.863, 8.645], [9.177, 10.267, 5.618], [10.165, 7.576, 9.543], [5.596, 0.85, 11.646], [8.077, 5.046, 7.788], [2.071, 3.567, 12.75], [4.217, 0.698, 10.8], [6.194, 4.577, 9.831], [1.316, 9.087, 12.657], [2.568, 4.218, 10.208], [10.033, 6.389, 12.089], [4.503, 1.061, 9.202], [2.012, 8.866, 9.24], [1.507, 4.831, 9.15], [4.184, 5.686, 7.676], [3.014, 8.406, 10.448], [8.884, 2.545, 7.9], [4.571, 6.675, 5.278], [6.017, 2.934, 6.042], [1.333, 4.062, 6.282], [7.046, 1.331, 11.131], [2.115, 7.953, 11.696], [6.712, 5.224, 12.532], [3.914, 9.653, 10.838], [9.097, 10.41, 7.258], [0.666, 2.783, 13.236], [2.568, 8.235, 5.298], [3.077, 1.771, 11.123], [8.727, 3.839, 6.926], [10.523, 9.663, 11.735], [7.066, 1.146, 9.499], [7.56, 3.459, 5.837], [9.819, 6.333, 10.56], [10.188, 4.301, 6.289], [7.159, 2.9, 11.488], [1.618, 2.688, 5.448], [0.97, 7.788, 8.65], [1.771, 6.346, 8.649], [9.924, 0.58, 11.3], [4.386, 8.223, 7.374], [0.11, 1.938, 11.854], [6.209, 0.022, 7.294], [9.865, 0.754, 9.673], [0.701, 8.116, 7.116], [10.209, 9.089, 5.097], [0.044, 4.929, 9.832], [3.051, 3.34, 11.53], [6.171, 10.5, 5.664], [0.667, 1.459, 7.554], [8.272, 5.984, 10.231], [4.595, 3.777, 11.688], [4.042, 7.273, 9.859], [5.818, 1.536, 5.202], [7.659, 10.104, 5.088], [1.819, 3.884, 7.804], [4.148, 8.184, 5.752], [5.887, 1.155, 8.403], [1.2, 8.951, 5.812], [4.926, 4.071, 5.649], [9.696, 1.158, 8.144], [5.078, 9.391, 5.162], [0.85, 8.463, 14.059], [6.148, 4.223, 11.492], [1.77, 10.483, 5.824], [5.759, 2.565, 7.612], [4.546, 9.106, 17.225], [4.969, 1.986, 22.518], [0.969, 8.99, 20.93], [7.366, 3.642, 19.185], [4.874, 0.274, 19.061], [5.962, 9.006, 18.786], [7.635, 7.236, 21.415], [1.815, 9.313, 17.038], [4.971, 5.485, 22.517], [3.826, 0.237, 22.94], [9.619, 2.103, 17.441], [6.268, 7.234, 22.888], [1.978, 5.243, 17.147], [0.971, 5.488, 20.929], [6.219, 8.988, 20.931], [10.138, 0.277, 19.044], [1.016, 3.736, 22.884], [8.745, 1.986, 21.126], [8.747, 5.486, 21.124], [3.423, 3.691, 17.672], [7.349, 7.29, 19.212], [8.542, 7.009, 15.271], [4.795, 7.245, 19.03], [5.862, 5.494, 18.814], [9.884, -0.098, 15.812], [2.16, 0.228, 19.269], [9.075, 3.736, 22.937], [0.853, 5.386, 18.785], [6.216, 1.987, 20.931], [3.827, 7.237, 22.939], [2.012, 2.028, 17.34], [1.822, 7.266, 19.134], [0.966, 1.985, 20.927], [10.22, 1.985, 22.514], [3.824, 3.737, 22.942], [4.584, 2.039, 17.215], [6.266, 3.735, 22.887], [10.223, 8.985, 22.518], [7.41, 0.164, 19.296], [10.22, 5.485, 22.515], [1.019, 0.237, 22.887], [8.647, 3.947, 17.636], [2.384, 3.736, 21.414], [3.497, 8.987, 21.127], [3.397, 0.343, 17.581], [6.219, 5.486, 20.93], [7.254, 9.065, 17.112], [9.692, 8.54, 17.944], [2.162, 3.766, 19.29], [9.077, 0.238, 22.942], [4.971, 8.986, 22.516], [7.634, 0.236, 21.416], [7.18, 5.51, 17.327], [0.827, 9.14, 18.834], [8.31, 7.238, 17.283], [4.838, 3.699, 19.106], [3.494, 1.987, 21.129], [3.498, 5.485, 21.128], [6.053, 1.918, 18.741], [6.267, 0.238, 22.889], [2.383, 0.236, 21.412], [1.422, -0.102, 15.152], [7.178, 1.46, 17.102], [8.746, 8.987, 21.134], [2.386, 7.236, 21.413], [0.857, 1.782, 14.42], [9.077, 7.233, 22.941], [1.018, 7.238, 22.886], [7.633, 3.736, 21.413], [10.145, 3.8, 19.118], [8.711, 0.144, 17.575], [0.646, 2.044, 18.814], [5.676, 0.232, 15.796], [3.263, 0.332, 15.527], [2.181, 10.335, 13.065], [4.267, 3.65, 8.861], [8.325, 3.84, 15.642], [0.891, 6.14, 13.978], [3.353, 7.236, 17.43], [8.306, 5.245, 14.178], [9.732, 5.77, 17.655], [10.105, 3.957, 13.429], [9.264, 1.976, 15.258], [9.127, 8.866, 14.426], [4.52, 5.363, 17.192], [9.263, 3.783, 11.38]]}, "notes_on_the_results": {"known_limit": "Where our DFT code holds a lanthanide's 4f shell in the core, it uses pslibrary's PAW files with an added f projector. That projector was set by agreement with VASP, so a repeat in VASP isn't wholly independent. "}, "run_times": ["melt and quench of 2 cells with the learned potential PET-MAD, 64 runs (158 atoms): 2,491 to 6,196 s each on 4 vCPUs (AMD EPYC, Intel Xeon).", "r²SCAN relaxation in our DFT code, 127 runs (158 atoms): 100 to 1,220 s each on 16 vCPUs (AMD EPYC, Intel Xeon).", "HSE06 single point in our DFT code, 4 runs (158 atoms): 748 to 918 s each on 16 vCPUs (Intel Xeon)."]}